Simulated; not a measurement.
{"formula": "Ba6Te2Se3S", "space_group": "C2/m", "property": "Seebeck coefficient against doping and temperature", "of": {"carriers": "electrons"}, "method": {"name": "Boltzmann equation at a constant relaxation time, on r²SCAN's bands with spin–orbit coupling and without rVV10", "program": "The DFT code and BoltzTraP2 26.3.1", "known_error": "In our only tests with gaps over 1 eV in r²SCAN, on three oxides and TiCoSb, whose gaps reach 2.2 eV, it fell short of all 14 measured coefficients, typically by a third. Our checks add no k-points between the lines that a note describes, so a value can occasionally be off by several times what they show, above all where many bands cross near an edge, as in a supercell."}, "notes": ["Each mass is that of one parabolic band with as many electrons and the same conductivity or Seebeck coefficient.", "The values without an axis are for grains of all orientations side by side. In so low a symmetry the axes are the conductivity's principal ones, which are found anew at each doping and temperature.", "While one sign of carrier conducts, the coefficient depends on how the relaxation time changes with energy, and not on its length. The second set of values has scattering in proportion to the density of states, which in doped crystals missed measurements by more, nearly always falling short, and sometimes had the wrong sign.", "The highest power factor is sought among the dopings of 10¹⁷ to 10²¹ per cm³ that give the coefficient the carriers' own sign, and leave the Fermi level within 0.5 eV of the gap.", "Doping only moves the Fermi level in the static crystal's bands, which is crude at 10²¹ per cm³. Phonon drag and polarons are left out, and whether the crystal can be so doped or so heated isn't calculated.", "The remaining notes are on the crystal's structure and ground state.", "The gap in r²SCAN+rVV10 is typically 20 to 30% too narrow, by our tests.", "With spin–orbit coupling a gap in r²SCAN+rVV10 is usually too narrow, so it needn't be nearer the real one than the gap without."], "values": {"net_doping_per_cm3": [1e+18, 1e+19, 1e+20, 1e+21], "seebeck_coefficient_microvolt_per_K": {"300 K": [-496, -300, -126, -31], "600 K": [-586, -389, -199, -61], "900 K": [-638, -440, -247, -87]}, "seebeck_coefficient_with_scattering_by_density_of_states_microvolt_per_K": {"300 K": [-448, -254, -92, -16], "600 K": [-539, -342, -158, -35], "900 K": [-590, -393, -202, -55]}, "seebeck_coefficient_by_axis_microvolt_per_K": {"best conducting": {"300 K": [null, -299, -125, -32], "600 K": [-586, -388, -200, -63], "900 K": [-639, -442, -248, -89]}, "second": {"300 K": [null, null, -125, -31], "600 K": [-586, -389, -200, -60], "900 K": [-639, -441, -248, -86]}, "third": {"300 K": [null, null, -127, -29], "600 K": [-586, -389, -198, -59], "900 K": [-636, -438, -244, -86]}}, "conductivity_over_relaxation_time_1e18_per_ohm_m_s": {"300 K": [null, null, 6.6, 58], "600 K": [0.066, 0.66, 6.5, 58], "900 K": [0.064, 0.64, 6.3, 57]}, "conductivity_over_relaxation_time_by_axis_1e18_per_ohm_m_s": {"best conducting": {"300 K": [null, 0.69, 6.8, 61], "600 K": [0.067, 0.67, 6.6, 61], "900 K": [0.065, 0.65, 6.4, 60]}, "second": {"300 K": [null, null, 6.6, 60], "600 K": [0.066, 0.66, 6.5, 60], "900 K": [0.064, 0.64, 6.3, 58]}, "third": {"300 K": [null, null, 6.5, 52], "600 K": [0.065, 0.65, 6.4, 54], "900 K": [0.062, 0.62, 6.2, 53]}}, "undoped_seebeck_coefficient_microvolt_per_K": {"900 K": -523}, "undoped_seebeck_coefficient_with_scattering_by_density_of_states_microvolt_per_K": {"900 K": -575}, "undoped_seebeck_coefficient_by_axis_microvolt_per_K": {"best conducting": {"900 K": -340}, "second": {"900 K": -508}, "third": {"900 K": -786}}, "undoped_conductivity_over_relaxation_time_1e18_per_ohm_m_s": {"900 K": 7.3e-05}, "undoped_conductivity_over_relaxation_time_by_axis_1e18_per_ohm_m_s": {"best conducting": {"900 K": 8.3e-05}, "second": {"900 K": 7.4e-05}, "third": {"900 K": 6.2e-05}}, "undoped_carriers_of_each_sign_per_cm3": {"900 K": 820000000000000.0}, "fermi_level_above_the_conduction_band_bottom_eV": {"300 K": [-0.08, -0.02, 0.07, 0.34], "600 K": [-0.22, -0.1, 0.04, 0.33], "900 K": [-0.38, -0.2, 0.0, 0.32]}, "conductivity_mass_in_electron_masses": {"300 K": [null, null, 0.42, 0.49], "600 K": [0.43, 0.43, 0.43, 0.49], "900 K": [0.44, 0.44, 0.45, 0.49]}, "seebeck_mass_in_electron_masses": {"300 K": [1.0, 1.0, 1.0, 1.0], "600 K": [1.0, 1.0, 1.0, 1.0], "900 K": [1.0, 1.0, 1.0, 1.0]}, "highest_power_factor_over_relaxation_time_1e10_W_per_m_K2_s": {"300 K": null, "600 K": 28, "900 K": 49}, "doping_at_that_power_factor_per_cm3": {"300 K": null, "600 K": 2e+20, "900 K": 4e+20}, "seebeck_coefficient_at_that_power_factor_microvolt_per_K": {"300 K": null, "600 K": -141, "900 K": -145}, "gap_of_these_bands_eV": 1.88}, "structure": {"cell": {"a": 20.69, "b": 4.741, "c": 9.51, "beta": 103.29}, "sites": [["Ba", "4i", 0.1621, 0, 0.0928], ["Ba", "4i", 0.1635, 0, 0.5714], ["Ba", "4i", 0.4968, 0, 0.7406], ["Te", "4i", 0.3336, 0, 0.1673], ["Se", "2a", 0, 0, 0], ["Se", "4i", 0.3327, 0, 0.6639], ["S", "2c", 0, 0, 0.5]], "relaxed_in": "r²SCAN+rVV10", "starting_structure": "a calculated one from the Alexandria database"}, "ground_state": {"method": "r²SCAN+rVV10", "program": "dft", "energy_above_hull_meV_per_atom": 27, "magnetic_order": "none"}, "notes_on_the_results": {"notes": ["The bands have a gap of 1.88 eV, against a gap of 2.06 eV without spin–orbit coupling.", "Within 0.3 eV of their bottom, the conduction bands have minima at the zone-boundary point k = (1, 0, 0) (one valley) and at the zone-boundary point k = (0.5, 0.5, 0) (2 valleys). Here k is in the reciprocal axes of the conventional cell. Valleys with a barrier of under 15 meV between them count as one. Where two bands cross, the interpolation can make the crossing look like a valley.", "The sums count the calculated bands' states within 1.2 eV of the band edges, with BoltzTraP2's limit on the Fermi function's argument (fd._FD_XMAX) set to 60. For the second set, our script finds the mean squared velocity at each energy in bins of 0.005 meV, on up to eight randomly shifted k-meshes.", "BoltzTraP2 interpolated the bands from 1,409 k-points that symmetry leaves distinct, and misses further points near the edges by about 1 meV. The crystal's lattice planes lie up to 10.1 Å apart, so each k-point near a band edge was put on a line of 16 across the zone, at right angles to those planes. As a check, the sums were repeated with lines of half as many, and with a Fourier series that is smoother from one line to the next, each time with other random shifts. That changes the given tables of Seebeck coefficients and conductivities by 5% or less, with a coefficient's size taken as at least 86 μV/K and at most 500. Any that it changes by over 5%, or doesn't give, is null, as is an axis's coefficient wherever its conductivity is. So is any mass or power factor that rests on one, or itself changes by over 10%, or whose best doping isn't settled.", "The undoped values hang on the gap, and the coefficient above all on the assumption that electrons and holes have the same relaxation time. At 900 K they hold only for a perfect crystal, since a real one's defects can outnumber so few carriers. At 300 and 600 K so few carriers cross the gap that they aren't given."]}, "run_times": {"this_property": ["r²SCAN single point, 2 runs (12 atoms): 11 s (24 k-points) and 32 s (96 k-points) on 4 vCPUs (AMD EPYC).", "r²SCAN single point with band energies, 2 runs (12 atoms, 24 k-points): 7 s (bands at 45 k-points) and 14 s (bands at 74 k-points) on 16 vCPUs (AMD EPYC).", "r²SCAN single point with band energies (12 atoms, 24 k-points, bands at 11 k-points): 19 s on 4 vCPUs (AMD EPYC).", "r²SCAN+SOC single point with band energies, 4 runs (12 atoms, 24 k-points): from 13 s (bands at 8 k-points) to 1.9 min (bands at 256 k-points) on 16 vCPUs (AMD EPYC), summing to 3.6 min.", "r²SCAN+SOC single point with band energies, 5 runs (12 atoms, 24 k-points): from 1.9 min to 8.5 min (both of those: bands at 200 k-points) on 16 vCPUs (Intel Xeon), summing to 24 min.", "BoltzTraP2, band interpolation and Boltzmann transport, 3 runs (12 atoms, 13 bands): from 33 s to 57 s (both of those: 1,409 irreducible k-points) on 4 vCPUs, summing to 2.1 min.", "BoltzTraP2, band interpolation and search for valleys (12 atoms, 13 bands, 414 irreducible k-points): 9 s on 4 vCPUs (AMD EPYC).", "Together these used 7.6 vCPU-hours."]}}